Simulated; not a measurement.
{"formula": "BiGaIr2S6", "space_group": "P2_1/m", "property": "point defect", "of": {"defect": "Ga vacancy"}, "method": {"name": "HSE06 supercell at one k-point, with the atoms held where r²SCAN left them after a search in PBEsol, and corrected for its size", "program": "VASP 6.6.1, with our DFT code for the band gap and the permittivities, and pydefect 0.10.1 for the correction"}, "notes": ["Charges from +1 to −3 were calculated, in a supercell of 60 atoms whose images lie 10.6 Å apart. There, at one mean-value k-point, away from Γ, VASP relaxed 34 defect structures with PBEsol, and then, with r²SCAN, the best at each charge that the defect held. A relaxation stops, often at its first step in the second functional, once it is predicted to gain under 4 meV more in the first or 8 meV in the second, and that gain is counted. One that runs out of steps may have up to 50 meV left. The size correction (after Kumagai and Oba) uses a static permittivity of 13 to 26 by axis.", "At a charge of −1 or above, the vacancy's holes can bond the anions around it in many ways. So further starting structures brought those anions together, or moved one towards the empty site. The most promising new structures, if any, were also relaxed in r²SCAN, and count where it finds them clearly lower. A still lower one isn't ruled out. This method has missed carriers that trap themselves on low-spin Co in its oxides, so it may miss one on Ir here, and a level near a band edge may in truth be deeper.", "Each charge's spin was chosen at a k-point that splits degenerate levels, and in PBEsol unless another came close there, so a higher one may be the true one."], "caution": "Some of these results are doubtful; see the notes after them.", "structure": {"cell": {"a": 10.56, "b": 3.683, "c": 11.565, "beta": 116.24}, "sites": [["Bi", "2e", 0.0995, 0.25, 0.372], ["Ga", "2e", 0.6623, 0.25, 0.9211], ["Ir", "2e", 0.2516, 0.25, 0.7526], ["Ir", "2e", 0.4572, 0.25, 0.3532], ["S", "2e", 0.0499, 0.25, 0.7963], ["S", "2e", 0.2537, 0.25, 0.1446], ["S", "2e", 0.4587, 0.25, 0.7228], ["S", "2e", 0.6322, 0.25, 0.5699], ["S", "2e", 0.6399, 0.25, 0.107], ["S", "2e", 0.8554, 0.25, 0.3917]], "relaxed_in": "r²SCAN", "starting_structure": "a calculated one from the Open Quantum Materials Database"}, "values": {"host_band_gap_eV": 1.65, "stable_charges": [0, -1, -2, -3], "transition_levels": [{"charges": "0/-1", "above_valence_band_eV": 0.22, "below_conduction_band_eV": 1.42}, {"charges": "-1/-2", "above_valence_band_eV": 0.8, "below_conduction_band_eV": 0.85}, {"charges": "-2/-3", "above_valence_band_eV": 1.1, "below_conduction_band_eV": 0.54}]}, "ground_state": {"method": "r²SCAN", "program": "our DFT code", "energy_above_hull_meV_per_atom": 28, "magnetic_order": "none"}, "notes_on_the_results": {"notes": ["VASP then ran HSE06 on five of the defect's structures and on the perfect cell, with the atoms held. Those are the states that were stable in r²SCAN or might become so, and the hybrid hasn't tested any other charge. The valence-band top is the perfect cell's highest level, moved by r²SCAN's step from its k-point to the true top, and the gap of 1.6 eV is HSE06's by our DFT code. These values leave out spin–orbit coupling, which narrows the ground state's gap by 0.07 eV.", "As the Fermi level rises through the gap, the defect's charge goes from 0 to −1, then −2, then −3. (0/−1) lies 0.22 eV above the valence-band top and 1.42 eV below the conduction-band bottom. (−1/−2) lies 0.80 eV above the valence-band top and 0.85 eV below the conduction-band bottom. (−2/−3) lies 1.10 eV above the valence-band top and 0.54 eV below the conduction-band bottom. No positive state was found to be stable in the gap.", "Counting from the valence-band top, the study from r²SCAN's energies, in the same gap, has (0/−1) at 0.54 eV; (−1/−2) at 0.85 eV; (−2/−3) at 1.21 eV. Not all of that study's levels are settled.", "At a charge of −3, its 4 nearest S (at first 2.26 to 2.35 Å away) move about 0.05 Å outwards. At a charge of −2, with one unpaired electron and 72% of the atoms' spin on one S and two Ir, its 4 nearest S (at first 2.26 to 2.35 Å away) move by up to 0.2 Å outwards. At a charge of −1, with two unpaired electrons and 55% of the atoms' spin on two S and one Ir, its 4 nearest S (at first 2.26 to 2.35 Å away) move by up to 0.3 Å outwards and 0.1 Å inwards. At a charge of 0, with one unpaired electron and 49% of the atoms' spin on one S, its 4 nearest S (at first 2.26 to 2.35 Å away) move by up to 0.3 Å outwards and 0.1 Å inwards.", "In r²SCAN another spin lay about as low at a charge of −1. The hybrid wasn't run with that spin, so such a charge may be more stable than it seems here.", "The remaining notes are on the crystal's structure and ground state.", "Spin–orbit coupling narrows the gap in r²SCAN little, if at all. In our tests on such compounds of Pb, Bi or Po, that gap was typically 20 to 30% narrower than HSE06's, which may itself be too wide."], "on_the_method": {"known_error": "This sort of defect wasn't checked systematically, but donors' levels deeper than 0.1 eV were 0.3 eV from measured ones on average, and anion vacancies' 0.5 eV."}}, "run_times": {"this_property": ["Our DFT code, r²SCAN single point (20 atoms, 24 k-points): 22 s on 4 vCPUs (AMD EPYC).", "Our DFT code, r²SCAN single point (20 atoms, 100 k-points): 16 s on 16 vCPUs (AMD EPYC).", "Our DFT code, HSE06 single point with band energies (20 atoms, 48 k-points, bands at 4 k-points): 3.1 min on 32 vCPUs (AMD EPYC).", "Our DFT code, r²SCAN single point with band energies (20 atoms, 70 k-points, bands at 4 k-points): 10 s on 16 vCPUs (AMD EPYC).", "Our DFT code, r²SCAN DFPT Γ-point phonons, permittivity and Born charges with their ground state (20 atoms, 70 k-points, further k-points of its own for the field's response): 3.5 min on 16 vCPUs (AMD EPYC).", "pydefect, finite-size charge corrections, 46 runs: 2 to 6 s each on 4 vCPUs (AMD EPYC), summing to 2.1 min.", "Its runs, timed or not, include those on the perfect crystal, and the semilocal search for the defect's structures."]}}